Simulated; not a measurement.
{"formula": "LiTlZnCl4", "space_group": "P2_1/m", "property": "orbital make-up of the electronic states", "method": {"name": "r²SCAN+rVV10, with Löwdin's projections of the states", "program": "our DFT code", "known_error": "In our tests on 61 crystals, our DFT code and VASP agreed within 0.05 eV on a centre and 1 point on a share nine times in ten, but another choice of orbitals often changes a share by 10 to 60% of itself, and typically moves a centre by 0.1 eV, or by 0.3 for an early metal's d and 0.7 for a metal's p."}, "notes": ["Our DFT code projects the states on free atoms' orbitals, made orthogonal by Löwdin's method, and our own script averages over energy, so counts and shares are approximate.", "A shell's centre is the mean energy of the middle 80% of its filled states, over all its element's atoms, and its marks are the means around their 10% and 90% points. Its count includes its share of the bonds, so a formally empty shell has one too.", "In our tests against measurement (in arXiv:1505.05245 and arXiv:2007.11150), r²SCAN put the d states of Zn and Cd 1.6 to 3.2 eV too high.", "Energies are from the valence-band top, and states are counted down to −17 eV. A shell may have gaps between its marks, so its centre is a mean and needn't be a level. Weight in a distant band can pull a mark far out, and the centre too.", "The shares of the highest filled and the lowest empty state are means over any states that are degenerate with them. Those within 0.3 eV can differ, since a flatter band nearby can outweigh that state.", "The rest of the states lies in shells that aren't named, such as most elements' outer s, or in no orbital, as between the atoms. Most metals' empty p shells aren't projected on, so their neighbours' counts and shares take in part of that weight.", "These states are calculated without spin–orbit coupling, which would split Tl 6p.", "The remaining notes are on the crystal's structure and ground state.", "Without spin–orbit coupling, the gap in r²SCAN+rVV10 of a halide of Tl or Pb is typically about 10% too narrow.", "With spin–orbit coupling a gap in r²SCAN+rVV10 is usually too narrow, so it needn't be nearer the real one than the gap without."], "values": {"filled_shells": {"Tl 6s": {"electrons_per_atom": 2.0, "centre_eV": -2.63, "lower_mark_eV": -4.3, "upper_mark_eV": -0.2}, "Tl 6p": {"electrons_per_atom": 0.7, "centre_eV": null, "lower_mark_eV": null, "upper_mark_eV": -1.0}, "Zn 3d": {"electrons_per_atom": 10.0, "centre_eV": -5.07, "lower_mark_eV": -5.2, "upper_mark_eV": -3.7}, "Cl 3p": {"electrons_per_atom": 5.6, "centre_eV": -1.5, "lower_mark_eV": -3.7, "upper_mark_eV": -0.4}}, "shares_within_0.3_eV_of_the_valence_band_top_percent": {"Cl 3p": 80, "Tl 6s": 17, "Zn 3d": 2, "the rest": 1}, "shares_within_0.3_eV_of_the_conduction_band_bottom_percent": {"Tl 6p": 74, "Cl 3p": 9, "the rest": 17}, "shares_of_the_highest_filled_state_percent": {"Cl 3p": 97, "Zn 3d": 3}, "shares_of_the_lowest_empty_state_percent": {"Tl 6p": 79, "Cl 3p": 7, "the rest": 14}}, "structure": {"cell": {"a": 5.983, "b": 6.843, "c": 8.618, "beta": 106.41}, "sites": [["Li", "2e", 0.1375, 0.25, 0.4979], ["Tl", "2e", 0.2396, 0.25, 0.063], ["Zn", "2e", 0.7741, 0.25, 0.6813], ["Cl", "2e", 0.5031, 0.25, 0.4441], ["Cl", "2e", 0.6624, 0.25, 0.908], ["Cl", "4f", 0.0448, 0.0043, 0.7059]], "relaxed_in": "r²SCAN+rVV10", "starting_structure": "a calculated one from the Alexandria database"}, "ground_state": {"method": "r²SCAN+rVV10", "program": "our DFT code", "energy_above_hull_meV_per_atom": 34, "magnetic_order": "none"}, "notes_on_the_results": {"notes": ["Part of Tl 6p lies far down, among the s bands, which pull its lower mark down to −14.0 eV, and can pull its centre too, which comes out at −4.70 eV, so neither is given as a value."]}, "run_times": {"this_property": ["Our DFT code, r²SCAN+rVV10 single point with density of states (14 atoms, 60 k-points, 560-point k-mesh for the density of states): 44 s on 16 vCPUs (Intel Xeon)."]}}